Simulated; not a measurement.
{"formula": "Ca2GaIrO6", "space_group": "C2/m", "property": "electronic permittivity and Born charges", "method": {"name": "HSE06 perturbation theory, with the ions held, on the structure from r²SCAN, in its magnetic order and averaged over that order's domains", "program": "dft", "known_error": "In our tests of HSE06 on 15 magnetic insulators, beside four in which it gave no value or didn't finish, the electronic permittivity was typically 6% from the measured one, and no crystal's mean error was much over 10%, except in two compounds of Eu, whose values were 20 and 51% too high, but no tested crystal had a moment on a 4d or 5d metal."}, "notes": ["The indices and the reflectance, at normal incidence, hold well below the gap and above the vibrations, and the polarisability is by Clausius and Mossotti's relation. A single permittivity is a mean over directions, and the single index and the reflectance follow from the mean electronic permittivity. The principal indices are listed lowest first, and the birefringence is their spread.", "Tensors have x along a and y in the plane of a and b, and a Born tensor is that of the atom at its site's listed position, with a row for each direction of the field. An element's sites are numbered in the structure's order.", "The structure's stability wasn't tested in HSE06.", "The remaining notes are on the crystal's structure and ground state.", "The ground state's two gaps alone don't show whether spin–orbit coupling has inverted the bands.", "With spin–orbit coupling a gap in r²SCAN is usually too narrow, unless the bands are inverted, so it needn't be nearer the real one than the gap without.", "The magnetic orders were compared without spin–orbit coupling, which is strong on Ir, and can change which is lowest.", "r²SCAN can choose the wrong magnetic order, or give one to a crystal that really has none."], "caution": "Some of these results are doubtful; see the notes after them.", "values": {"electronic_permittivity": 5.65, "refractive_index": 2.38, "principal_refractive_indices": [2.344, 2.39, 2.398], "birefringence": 0.054, "reflectance_below_the_gap": 0.166, "electronic_polarisability_Å3_per_formula_unit": 16.3, "electronic_permittivity_tensor": [[5.52, 0, 0.07], [0, 5.75, 0], [0.07, 0, 5.69]], "born_charges_e": [{"site": "Ca", "mean": 2.46, "tensor": [[2.48, 0, 0.02], [0, 2.44, 0], [-0.27, 0, 2.47]]}, {"site": "Ga", "mean": 4.7, "tensor": [[4.63, 0, -0.95], [0, 4.73, 0], [0.87, 0, 4.75]]}, {"site": "Ir", "mean": 5.41, "tensor": [[5.58, 0, 0.12], [0, 5.54, 0], [-0.69, 0, 5.12]]}, {"site": "O1", "mean": -2.42, "tensor": [[-2.72, 0, -1.04], [0, -1.58, 0], [-1.16, 0, -2.97]]}, {"site": "O2", "mean": -2.55, "tensor": [[-2.43, 0.75, 0.72], [1.02, -3.0, -0.83], [0.67, -0.73, -2.21]]}]}, "structure": {"cell": {"a": 9.365, "b": 5.405, "c": 5.454, "beta": 125.33}, "sites": [["Ca", "4i", 0.2504, 0, 0.7369], ["Ga", "2a", 0, 0, 0], ["Ir", "2d", 0, 0.5, 0.5], ["O", "4i", 0.2487, 0, 0.1538], ["O", "8j", 0.0527, 0.2487, 0.3057]], "relaxed_in": "r²SCAN", "starting_structure": "a calculated one, made by putting other elements into a structure from the Materials Project or the Crystallography Open Database and relaxing it with the learned potential PET-OMat"}, "ground_state": {"method": "r²SCAN", "program": "dft", "energy_above_hull_meV_per_atom": 51, "magnetic_order": "antiferromagnetic"}, "notes_on_the_results": {"notes": ["Where the gap without exact exchange is narrow or closed, as it is here, HSE06's electronic permittivity can be far off.", "Spin–orbit coupling more than halves the gap in r²SCAN, so these values, which leave it out, may be far off.", "The remaining notes are on the crystal's structure and ground state.", "In its magnetic order, a distortion strains the crystal by up to 0.6% and shifts atoms by up to 0.03 Å, which is averaged out in the structure that is given.", "Without a U, the gap in r²SCAN of a compound with moments on an open d shell can be several times too narrow.", "By the formula's charges, its Ir has four 5d electrons, and in an octahedron spin–orbit coupling usually leaves such an ion with no moment (J = 0). So the real crystal may well have no moments on Ir, and no order of them. In our tests K₂OsBr₆ and Ba₂YIrO₆ kept their moments even with the coupling, though both are really non-magnetic (Warzanowski et al., doi:10.1103/PhysRevB.108.125120, 2023; and Hammerath et al., arXiv:1707.06027, 2017)."]}, "run_times": {"this_property": ["HSE06 single point (20 atoms, 36 k-points, spin-polarised): 43 s on 16 vCPUs (Intel Xeon).", "HSE06 DFPT permittivity and Born charges with their ground state (20 atoms, 36 k-points, further k-points of its own for the field's response, spin-polarised): 6.6 min on 32 vCPUs (AMD EPYC).", "Together these used 3.7 vCPU-hours."]}}